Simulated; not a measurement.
{"formula": "Sr2PdAu3Ge4", "space_group": "P-4m2", "property": "relaxed structure and formation energy", "method": {"name": "r²SCAN", "program": "our DFT code", "known_error": "On alloys and other crystals with few anions or none in our tests, it missed measured formation enthalpies by 0.05 eV per atom and volumes by 1.5% on average. Its competing phases and elements may have used any of our builds. Put on one zero, their energies agreed within 0.13 meV per atom in nine of ten, but about one magnetic run in fifty ended in another state."}, "notes": ["A learned potential took the relaxation's first steps, and DFT finished it. No distortion of lower symmetry was looked for, except any that an order of spins or orbitals brings, so the crystal may be unstable against one.", "The values with spin–orbit coupling rest on a further run, with no atom moved. All the others leave it out. In our tests on six compounds, our DFT code and VASP differed by 0.01 eV per atom on average in the coupling's effect on the formation energy.", "The hull is built from a list of measured and predicted phases of these elements, in the same method. Most of those were relaxed by a learned potential and then loosely by DFT, which in a few left the potential's cell as it was.", "In our tests the cohesive energies of 22 transition metals missed by 0.4 eV per atom on average, and a compound carries its elements' errors in proportion.", "The states at the Fermi level are averaged over about 0.1 eV.", "A label such as Au1 counts that element's sites, in the structure's order.", "The formation energy is relative to fcc Sr (ferromagnetic in r²SCAN, unlike the real metal; the moments lower that metal by about 8 meV per Sr atom), fcc Pd (ferromagnetic in r²SCAN, unlike the real metal; the moments lower that metal by about 10 meV per Pd atom), fcc Au and diamond Ge.", "Our list of phases has no other structure of this formula, so none was compared."], "structure": {"cell": {"a": 4.494, "c": 10.454}, "sites": [["Sr", "2g", 0, 0.5, 0.247], ["Pd", "1a", 0, 0, 0], ["Au", "1b", 0.5, 0.5, 0], ["Au", "2g", 0, 0.5, 0.6334], ["Ge", "1c", 0.5, 0.5, 0.5], ["Ge", "1d", 0, 0, 0.5], ["Ge", "2g", 0, 0.5, 0.8786]], "relaxed_in": "r²SCAN", "before_relaxation": {"source": "a calculated one from the Alexandria database", "space_group": "P-4m2", "cell": {"a": 4.522, "c": 10.644}, "sites": [["Sr", "2g", 0, 0.5, 0.2452], ["Pd", "1a", 0, 0, 0], ["Au", "1b", 0.5, 0.5, 0], ["Au", "2g", 0, 0.5, 0.636], ["Ge", "1c", 0.5, 0.5, 0.5], ["Ge", "1d", 0, 0, 0.5], ["Ge", "2g", 0, 0.5, 0.8782]]}}, "values": {"formation_energy_eV_per_atom": -0.558, "energy_above_hull_meV_per_atom": 12, "cohesive_energy_eV_per_atom": 3.91, "band_gap_eV": 0.0, "states_at_fermi_level_per_eV_per_atom": 0.45, "unenhanced_sommerfeld_coefficient_mJ_per_K2_per_mol_of_atoms": 1.07, "density_g_per_cm3": 9.15, "volume_Å3_per_atom": 21.12, "magnetic_order": "none", "formation_energy_with_spin_orbit_eV_per_atom": -0.574, "band_gap_with_spin_orbit_eV": 0.0, "states_at_fermi_level_with_spin_orbit_per_eV_per_atom": 0.45, "dimensions_of_bonding": 3, "is_polar": false, "nearest_neighbours_Å": {"Au–Ge": 2.56, "Pd–Ge": 2.58, "Sr–Au": 3.42}, "neighbours": {"Sr": "6 Au at 3.42 Å, 2 Pd at 3.42 Å and 8 Ge (4 at 3.44 and 4 at 3.47 Å) [1 more Ge at 3.85 Å]", "Pd": "4 Ge at 2.58 Å, 4 Au at 3.18 Å and 4 Sr at 3.42 Å", "Au1": "4 Ge at 2.58 Å, 4 Pd at 3.18 Å and 4 Sr at 3.42 Å", "Au2": "5 Ge (1 at 2.56 and 4 at 2.64 Å) and 4 Sr at 3.42 Å", "Ge1 and Ge2": "4 Au at 2.64 Å, 4 Ge at 3.18 Å and 4 Sr at 3.47 Å [distorted cuboctahedron]", "Ge3": "3 Au (1 at 2.56 and 2 at 2.58 Å), 2 Pd at 2.58 Å and 4 Sr at 3.44 Å [1 more Sr at 3.85 Å]"}, "lowest_mixture_of_other_formulas": [{"formula": "SrAu2Ge2", "space_group": "I4/mmm", "share_of_atoms": 0.625, "formation_energy_eV_per_atom": -0.514, "structure_is_from": "the Materials Project"}, {"formula": "Sr3Pd2Au2Ge4", "space_group": "Immm", "share_of_atoms": 0.275, "formation_energy_eV_per_atom": -0.75, "structure_is_from": "OQMD"}, {"formula": "PdGe", "space_group": "Pnma", "share_of_atoms": 0.1, "formation_energy_eV_per_atom": -0.418, "structure_is_from": "the Materials Project"}], "energy_above_that_mixture_meV_per_atom": 12}, "notes_on_the_results": {"notes": ["No lower state came from starting with parallel spins."]}, "run_times": {"relaxation_and_ground_state": ["The learned potential PET-MAD, first guess at the structure, which DFT may not use (10 atoms): 14 s on 4 vCPUs (Intel Xeon).", "Our DFT code, r²SCAN single point, 5 runs (10 atoms): from 13 s (144 k-points, light settings) to 29 s (432 k-points) on 4 vCPUs (AMD EPYC), summing to 96 s.", "Our DFT code, r²SCAN relaxation, 2 runs (10 atoms): 13 s (192 k-points, 5 steps) and 23 s (432 k-points, 4 steps) on 16 vCPUs (AMD EPYC).", "Our DFT code, r²SCAN single point with band energies (10 atoms, 216 k-points, bands at 121 k-points): 9 s on 16 vCPUs (AMD EPYC).", "Our DFT code, r²SCAN single point with density of states (10 atoms, 147 k-points, 1,176-point k-mesh for the density of states): 15 s on 16 vCPUs (AMD EPYC).", "Our DFT code, r²SCAN+SOC single point with density of states (10 atoms, 147 k-points, 1,176-point k-mesh for the density of states): 48 s on 16 vCPUs (AMD EPYC).", "Together these used 36 vCPU-minutes."]}}